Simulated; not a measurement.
{"film": "amorphous In–Ga–Sn–Zn oxide (In:Ga:Sn:Zn = 2:1:1:2)", "defect": "an oxygen vacancy", "series": "Oxygen vacancies in amorphous In–Ga–Sn–Zn oxide (In:Ga:Sn:Zn = 2:1:1:2), from site to site", "method": "Plane-wave PAW DFT in our DFT code, at the one k-point (¼, ¼, ¼) and at the film's own fixed lattice. r²SCAN found the structures, with the middle of a smooth cutoff at 330 eV in the searches and then at 540 eV. HSE06, DD-PBE0 and HISS are single points at those structures, at 510 eV. DD-PBE0 has 1/ε∞ = 0.259 of exact exchange, by the film's calculated ε∞, and HISS is a double range-separated hybrid. An even number of electrons was relaxed without spin, and then tested for a lower magnetic state in r²SCAN, but in the hybrids only at saddles with a narrow gap. \"HSE06, relaxed\" is no single point, but has each structure converged again in HSE06. At each charge DFT relaxed starting structures about the site, and for a full shell that stayed there a learned potential proposed more. The lowest form at the site was taken, which needn't be the lowest in the cell. Where hops were searched, it then settled, step by step, into any lower minimum that it reaches with its electrons kept, either over less than 0.2 eV or, if that minimum is no hop away, by a way no higher than its lowest hop. Values are for the settled form unless they say otherwise. A vacancy lies at that O site of the perfect film which is left over when all O are matched to those by the least movement, so it can move while trapped electrons stay on some of the same metals. An ionised one often settles at another site, and its main level then includes that move. Annealing, which wasn't done, would let an ionised one find lower sites and the glass close up further about it, and so raise its levels. Where no other start held two electrons, some moved metals or an O by 1 to 3 Å to make room for them, and how fast such a form arises is unknown. A formation energy has the Fermi level at the conduction edge, counts O from ½O₂ and H from ½H₂ at rest, and has Kumagai and Oba's correction for a charge's images. A level (q/q′) is the Fermi level at which those charges tie. Levels are counted from the same method's conduction edge in the perfect cell, with its atoms at rest, so a negative one is in the gap and a positive one in the band. That edge is at Γ, from a 2×2×2 mesh. Electrons that spread over more than a quarter of the atoms are the band's, and give no value. Atoms' shares and charges, lengths and harmonic wavenumbers are r²SCAN's. A free energy adds the ideal gas and three modes for each atom that comes or goes, and no other change in the film's vibrations or edges. To see whether the glass itself had relaxed, each full shell's form was undone, with any missing O put back in the best of up to 25 holes. A form one hop away wasn't, and may include such a gain. It's the end of one of the lowest few hops, and others may end lower. A metal counts as bonded to O and to H within 2.65 and 2.45 Å for In, 2.35 and 2.2 Å for Ga, 2.6 and 2.35 Å for Sn and 2.5 and 2.25 Å for Zn. A bond to O is broken or made if it passes that by 0.15 Å on both sides. Coordinates are in Å from the O, the vacant site, the H or the middle of two H.", "film's_making": "The film is modelled by 6 cubic and periodic cells of 145 atoms, with no surface and no hydrogen of their own. They're fully oxidised (In at +3, Ga at +3, Sn at +4, Zn at +2), so no cation dopes them, and they have no carriers. A learned potential cooled each from a melt, at 30 K/ps from 1,900 to 700 K, at no pressure. Its cations began mixed at random, and cells so small can't show whether they would separate. 1 more of this film's cells was dropped for beginning to crystallise. r²SCAN relaxed the cells to zero pressure, though a cube keeps a shear stress, mostly of 1 to 2 GPa, and aged them: it put a vacancy (neutral, and +2) or a proton at each O, or a hydride beside each metal atom, relaxed, undid that and relaxed again, and kept forms that were over 0.04 eV lower with no O–O or metal–metal bond. A wider search can still find lower ones. A sputtered or ALD film isn't made so, and its structure may differ.", "known_errors": "A random sample of defects was repeated, across some tens of amorphous oxides of In or Sn with various other cations. At the same structures, 34 r²SCAN levels differed in VASP by 0.03 eV, and 70 formation energies by 0.05 (root mean squares; 2 and 4% of the gap). From each method's conduction edge, 136 levels lay on average 0.53 eV higher in r²SCAN than in the RPA with G₀W₀'s edge, and 0.38 higher in HSE06 (20 and 14% of G₀W₀'s gap). DD-PBE0's and HISS's differed from the RPA's by 2 and 4% of it (root mean squares), though their gaps are 19 and 23% wider. None of those was a one-electron level, or that of a hydroxyl's own search. The following tests are of the same methods in amorphous In–Ga–Zn oxides, and not in this film. At 34 sites r²SCAN's search was repeated with twice the effort and another seed. Of their 60 forms, 49 kept their energy within 0.05 eV. Seven came out lower, by up to 0.4 eV (about 30% of r²SCAN's gap), and four higher, by up to 0.75. Forms in five compositions were relaxed again in cells eight times as large, in r²SCAN at the lower cutoff and with no new search. Some bare vacancies then gave their electrons to the band, and fell by 0.4 to 1.5 eV (30% of r²SCAN's gap or more), so the small cell can hold forms that a film wouldn't. They were all three neutral ones whose filled level lay within 0.3 eV of the conduction edge, three of 13 from there to 0.7, and seven of nine at +1 within 0.6, but none of 13 deeper forms. With electrons kept at the defect, 39 levels moved by 0.05 eV (root mean square; 4% of that gap), and 81 formation energies by 0.06, but 20 others, in which more than five atoms move over 0.5 Å, by 0.18 (15%). Where the ionised vacancy barely stays at its site, how far it settles depends on the search. ", "lab_check": "Nothing that this method gives for defects in this film has been checked against measurements. Against six measured amorphous oxides with Sn or Mg, HSE06's gaps were on average 31% too narrow, and HISS's and DD-PBE0's 12 and 15% off (root mean squares). What follows is of the same method in oxides of In, Ga and Zn alone. We found no measured thermodynamic level or formation energy of this defect in an amorphous film, so those and their trends with composition are unchecked. In crystalline ZnO, each method makes the vacancy deep, with no stable +1 charge, as is observed. Its filled level's depth there was 32% (1.0 eV) less than its absorption peak's energy in HSE06, which misses our bar of 0.8 eV, and 9 to 11% less in DD-PBE0 and HISS. With no bar set, 53 neutral vacancies' filled levels in amorphous InGaZnO₄ were compared with the mean optical depths of states in two sorts of transistor, which were put down to vacancies only by comparison with DFT. On average HSE06's were 17 and 31% too shallow, DD-PBE0's 36 and 13% too deep, and HISS's within 15%. HSE06's gap of amorphous InGaZnO₄ is 21% under measured ones, and DD-PBE0's and HISS's are 8 to 9% over.", "cell": {"atoms": "In20 Ga10 Sn10 Zn20 O85", "side_Å": 12.19, "film's_density_g/cm³": 6.36}, "site": "cell 3, site 115 (InGaZn2), an O that was chosen at random, apart from its cell's others", "that_O_in_the_perfect_film": {"its_metals_(and_how_many_O_each_has)": "Ga at 1.84 Å (4 O), Zn at 2.03 Å (4 O), In at 2.19 Å (6 O), Zn at 2.37 Å (5 O)", "Bader_charge_e": -1.3, "electron's_potential_energy_over_the_mean_at_O_eV": -0.09, "atoms_within_3.5_Å_xyz": "O 0.00 0.00 0.00; Ga 0.67 1.70 0.22; Zn -0.22 -0.41 1.98; In 1.00 -1.60 -1.10; Zn -1.98 -1.30 -0.15; O 0.72 1.91 2.07; O -0.96 -2.34 -1.46; O 2.26 1.64 -0.87; O -1.53 -1.90 1.64; O 1.14 -2.79 0.71; O 1.64 -0.66 2.59; O 1.04 -0.71 -3.03; O -0.01 3.29 -0.30; O -3.34 0.24 0.02"}, "cell's_gap_eV": {"r²SCAN": 1.31, "HSE06": 2.4, "DD-PBE0": 3.19, "HISS": 3.33, "HSE06, relaxed": 2.49}, "calculated_static_permittivity_in_the_correction": 14.9, "charges": [{"charge": "+2", "starting_structures": "29, of which 5 went to another place or bonding", "film's_change": {"furthest_move": "O by 1.59 Å", "move_over_0.5_Å": "5 O and 1 Zn", "bonds_broken": "2 In–O, 2 Ga–O and 2 Zn–O", "bonds_made": "2 In–O, 2 Ga–O, 1 Sn–O and 5 Zn–O"}, "atoms_within_3.5_Å_xyz": "O 1.49 0.73 -0.81; Ga 0.52 1.93 0.31; In 1.19 -1.57 -1.17; Zn -2.09 -1.19 -0.06; Zn -0.11 -0.58 2.35; O -0.89 -1.99 -1.36; O 0.52 1.48 2.14; O -1.33 2.31 0.53; O -1.44 -1.82 1.62; O 1.11 -2.68 0.67; O 1.78 -0.78 2.64; O 0.88 -0.89 -3.23; O -3.47 0.31 0.12", "formation_energy_eV": {"r²SCAN": 2.71, "HSE06": 2.82, "DD-PBE0": 3.52, "HISS": 3.88, "HSE06, relaxed": 2.89}, "of_which_the_images'_correction_in_r²SCAN_eV": 0.38, "a_lower_form_one_hop_away": {"hop": "the vacancy moves", "barrier_in_r²SCAN_eV": 0.78, "formation_energy_eV": {"r²SCAN": 1.83, "HSE06": 2.07, "DD-PBE0": 2.79, "HISS": 3.28, "HSE06, relaxed": 2.12}, "notes": ["This site's list of hops leaves it out, as its search keeps only one for each place and each highest saddle.", "As an exception, this one was undone too, in r²SCAN at the lower cutoff, which showed no gain of the film's own of over 0.05 eV."]}}, {"charge": "+1", "starting_structures": "5, of which 2 gave electrons to the conduction band", "trapped_electrons": {"of_the_highest_filled_level": "Ga with 3 O has 36% (and gains 0.54 e)"}, "film's_change": {"furthest_move": "Zn by 0.67 Å", "move_over_0.5_Å": "1 Zn", "bonds_broken": "1 In–O, 1 Ga–O and 2 Zn–O", "bonds_made": "1 In–O and 1 Zn–O"}, "trapped_electrons'_Kohn–Sham_level_eV": {"r²SCAN": -0.56, "HSE06": -1.06, "DD-PBE0": -1.78, "HISS": -1.63, "HSE06, relaxed": -1.14}, "formation_energy_eV": {"r²SCAN": 4.33, "HSE06": 4.48, "DD-PBE0": 4.85, "HISS": 5.37, "HSE06, relaxed": 4.47}, "of_which_the_images'_correction_in_r²SCAN_eV": 0.11}, {"charge": "0", "starting_structures": "36, of which 7 gave electrons to the conduction band", "trapped_electrons": {"of_the_highest_filled_level": "Ga with 3 O has 23% (and gains 0.77 e), Zn with 3 O has 15% (and gains 0.35 e)", "closest_of_those_metals": "Ga–Zn at 2.49 Å, against 2.89 in the perfect film"}, "film's_change": {"furthest_move": "Zn by 0.58 Å", "move_over_0.5_Å": "1 Zn and 1 O", "bonds_broken": "1 Ga–O and 1 Zn–O", "bonds_made": "1 Zn–O"}, "atoms_within_3.5_Å_xyz": "Ga 0.60 1.59 0.27; Zn -0.15 -0.28 1.72; In 1.05 -1.63 -1.12; Zn -2.13 -1.43 -0.10; O -1.43 -1.79 1.64; O -0.95 -2.26 -1.41; O 2.26 1.65 -0.86; O 1.12 -2.73 0.72; O 1.62 -0.63 2.61; O 0.91 2.19 2.07; O 1.04 -0.68 -3.00; O 0.00 3.24 -0.31; O -3.37 0.22 0.06; O 3.24 -1.23 -0.19", "trapped_electrons'_Kohn–Sham_level_eV": {"r²SCAN": -0.77, "HSE06": -1.37, "DD-PBE0": -2.1, "HISS": -1.95, "HSE06, relaxed": -1.33}, "formation_energy_eV": {"r²SCAN": 4.15, "HSE06": 4.05, "DD-PBE0": 4.08, "HISS": 4.48, "HSE06, relaxed": 4.03}}], "level_(+2/0)_from_the_conduction_edge_eV": {"r²SCAN": 0.72, "HSE06": 0.61, "DD-PBE0": 0.28, "HISS": 0.3, "HSE06, relaxed": 0.57}, "that_level_with_the_lower_forms_one_hop_away_eV": {"r²SCAN": 1.16, "HSE06": 0.99, "DD-PBE0": 0.64, "HISS": 0.6, "HSE06, relaxed": 0.96}, "stable_charge_at_the_conduction_edge,_before_any_hop": {"r²SCAN": "+2", "HSE06": "+2", "DD-PBE0": "+2", "HISS": "+2", "HSE06, relaxed": "+2"}, "those_methods_agree_on_it": true, "levels_with_every_charge_at_the_chosen_site_eV": {"(+2/+1)": {"r²SCAN": 1.62, "HSE06": 1.66, "DD-PBE0": 1.33, "HISS": 1.49, "HSE06, relaxed": 1.58}, "(+1/0)": {"r²SCAN": -0.18, "HSE06": -0.43, "DD-PBE0": -0.78, "HISS": -0.89, "HSE06, relaxed": -0.43}}, "correlation_energy_U_there,_the_second_electron's_level_less_the_first's_eV": {"r²SCAN": -1.8, "HSE06": -2.09, "DD-PBE0": -2.1, "HISS": -2.38, "HSE06, relaxed": -2.01}, "notes": ["At charge +2, the film doesn't go back once the defect is undone, but in r²SCAN stays 0.11 eV over where it began.", "At charge +1, in r²SCAN, the highest filled level lies over the conduction edge or within 0.6 eV of it, so in a larger cell the band may take its electrons."], "note_on_the_runs": "A run of rough relaxations has up to four, with the time of all and the steps of the longest.", "run_times": ["rough r²SCAN relaxations of a search, in our DFT code, 47 runs (144 to 145 atoms): 57 to 2,672 s each on 4 vCPUs (AMD EPYC, Intel Xeon).", "relaxations with a learned potential, and not DFT, 2 runs (144 atoms): 5 to 8 s each on one shared H100.", "r²SCAN relaxation and single point, in our DFT code, 7 runs (144 to 145 atoms): 116 to 548 s each on 8 vCPUs (AMD EPYC, Intel Xeon).", "single points in HSE06, DD-PBE0, HISS, with the search for lower states, in our DFT code, 5 runs (144 to 145 atoms): 39 to 134 s each on one H100.", "HSE06 relaxation and single point, in our DFT code, 5 runs (144 to 145 atoms): 22 to 62 s each on one H100.", "the molecule O₂ in each method, in our DFT code (2 atoms): 82 s on one H200.", "r²SCAN force constants by finite differences, in our DFT code (145 atoms): 187 s on 8 vCPUs (AMD EPYC).", "r²SCAN saddle search and single point, in our DFT code (144 atoms): 482 s on 8 vCPUs (Intel Xeon).", "single points in r²SCAN, HSE06, DD-PBE0, HISS, with the search for lower states, in our DFT code (145 atoms): 113 s on one H100.", "single points in HSE06, with the search for lower states, in our DFT code (145 atoms): 32 s on one H100."]}